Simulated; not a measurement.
{"formula": "Sc2Zn4Al3", "space_group": "Cmce", "property": "electric field gradients and quadrupole couplings", "method": {"name": "r²SCAN", "program": "dft", "known_error": "In our tests on 74 crystals, 83 quadrupole couplings of various elements lay typically 10% from the measured ones, and within 25% four times in five, though small ones can be far off."}, "notes": ["The gradients are for atoms at rest. Vzz is the tensor's principal value of largest size. A coupling is the size of eQVzz/h, for the isotope's tabulated quadrupole moment Q (Stone, IAEA, INDC(NDS)-0833, 2021). A site's number counts its element's sites in the structure's order."], "caution": "Some of these results are doubtful; see the notes after them.", "structure": {"cell": {"a": 5.51, "b": 15.069, "c": 7.295}, "sites": [["Sc", "8f", 0, 0.0984, 0.3927], ["Zn", "8e", 0.25, 0.4306, 0.25], ["Zn", "8f", 0, 0.1677, 0.0134], ["Al", "4a", 0, 0, 0], ["Al", "8e", 0.25, 0.2598, 0.25]], "relaxed_in": "r²SCAN", "starting_structure": "a calculated one from the Alexandria database"}, "values": {"sites": {"Sc": {"Vzz_1e21_V_per_m2": 2.37, "asymmetry": 0.0, "isotope": "45Sc", "quadrupole_coupling_size_MHz": 12.6, "highest_NQR_line_MHz": 2.7}, "Zn1": {"Vzz_1e21_V_per_m2": 2.43, "asymmetry": 0.63, "isotope": "67Zn", "quadrupole_coupling_size_MHz": 7.17, "highest_NQR_line_MHz": 2.02}, "Zn2": {"Vzz_1e21_V_per_m2": 1.77, "asymmetry": 0.25, "isotope": "67Zn", "quadrupole_coupling_size_MHz": 5.21, "highest_NQR_line_MHz": 1.54}, "Al1": {"Vzz_1e21_V_per_m2": -0.17, "asymmetry": 0.79, "Vzz_axis": "at 43° to its shortest bond (to Zn)", "isotope": "27Al", "quadrupole_coupling_size_MHz": 0.608, "highest_NQR_line_MHz": 0.166}, "Al2": {"Vzz_1e21_V_per_m2": 1.94, "asymmetry": 0.67, "Vzz_axis": "at 90° to its shortest bond (to Zn)", "isotope": "27Al", "quadrupole_coupling_size_MHz": 6.86, "highest_NQR_line_MHz": 1.92}}}, "ground_state": {"method": "r²SCAN", "program": "dft", "energy_above_hull_meV_per_atom": 81, "magnetic_order": "none"}, "notes_on_the_results": {"notes": ["At Al1, a coarser mesh of k-points changes the gradient by 12%.", "By Löwdin's projections, Al1's p orbital along the axis of Vzz holds 1.11 electrons, and the two across it 1.11 each on average; Al2's p orbital along the axis of Vzz holds 0.90 electrons, and the two across it 1.02 each on average. These counts move charge from anions to cations, so they compare only between sites with like neighbours, and to about 0.03 electron. In our tests an imbalance of under 0.2 electron followed the gradient poorly.", "At Sc, Zn1 and Zn2, a coarser mesh of k-points may change the gradient by up to a quarter, or by 0.04 × 10²¹ V/m² where it is small."]}, "run_times": {"this_property": ["r²SCAN single point with electric field gradients, 2 runs (18 atoms): 16 s (320 k-points) and 18 s (648 k-points) on 16 vCPUs (AMD EPYC).", "r²SCAN single point (18 atoms, 320 k-points): 41 s on 16 vCPUs (Intel Xeon).", "Together these used 20 vCPU-minutes."]}}